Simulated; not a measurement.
{"formula": "Na3Nd2DyTe6", "space_group": "C2/m", "property": "refractive index and optical absorption", "method": {"name": "r²SCAN+rVV10 by independent particles, moved to HSE06's gap, without excitons, local fields, phonons or spin–orbit coupling", "program": "our DFT code", "known_error": "We have no test with 4f electrons held in the core, and in our tests on 54 other crystals with direct gaps over 1.2 eV, it missed the refractive index measured below the gap by 3% on average."}, "notes": ["If p, d or f levels of Te form a band edge, spin–orbit coupling mixes them, which can brighten a weak or forbidden transition, though not one that parity forbids. The 4f electrons of Nd and Dy are held in the core, so every transition from or to them is missing, and the real crystal can absorb light below these onsets.", "The onsets share the error of HSE06's gap. In our tests on six semiconductors with 4f electrons in the core, HSE06's gap was narrower than the measured one, mostly an edge of absorption, by 0.35 eV on average and by up to 0.6.", "Coordinates of k are in the reciprocal axes of the conventional cell.", "The remaining notes are on the crystal's structure and ground state.", "Nd and Dy are calculated as trivalent, with their 4f electrons held in the core, so those moments and levels are left out. Their PAW files are pslibrary's, regenerated with an added f projector that was set by agreement with VASP.", "The gap in r²SCAN+rVV10 is typically 20 to 30% too narrow, by our tests.", "With spin–orbit coupling a gap in r²SCAN+rVV10 is usually too narrow, so it needn't be nearer the real one than the gap without.", "The ground state's values with spin–orbit coupling are our DFT code's without it, plus the changes that VASP finds in r²SCAN, since our DFT code can't add it with our PAW files that hold 4f electrons in the core."], "caution": "Some of these results are doubtful; see the notes after them.", "values": {"refractive_index_at_long_wavelengths": 2.64, "electronic_permittivity": 6.98, "refractive_index_at_589_nm": 3.02, "refractive_index_at_589_nm_by_polarisation": {"perpendicular to the ab plane": 2.8, "along b": 3.13, "along a": 3.13}, "birefringence_at_long_wavelengths": 0.176, "birefringence_at_589_nm": 0.331, "abbe_number": null, "onset_of_direct_absorption_at_1_per_μm_eV": 2.71, "onset_above_band_gap_eV": 0.99, "onset_of_direct_absorption_at_10_per_μm_eV": 2.79, "direct_absorption_at_589_nm_per_μm": 0, "efficiency_of_an_ideal_solar_cell_0.5_μm_thick_by_direct_absorption_percent": 5.6}, "structure": {"cell": {"a": 7.747, "b": 13.419, "c": 7.869, "beta": 109.17}, "sites": [["Na", "2a", 0, 0, 0], ["Na", "4g", 0, 0.3309, 0], ["Nd", "4h", 0, 0.1663, 0.5], ["Dy", "2d", 0, 0.5, 0.5], ["Te", "4i", 0.2549, 0, 0.7405], ["Te", "8j", 0.2429, 0.3372, 0.7405]], "relaxed_in": "r²SCAN+rVV10", "starting_structure": "a calculated one from the Alexandria database"}, "ground_state": {"method": "r²SCAN+rVV10", "program": "our DFT code", "energy_above_hull_meV_per_atom": 2, "magnetic_order_without_4f_moments": "none"}, "notes_on_the_results": {"notes": ["Every transition is moved up by 0.37 eV, which makes the least direct gap 2.31 eV, as in HSE06. The band gap in HSE06 is 1.72 eV, and without phonons nothing is absorbed between the two.", "The transition across r²SCAN+rVV10's least direct gap, at the zone-boundary point k = (0.5, 0.5, −0.5), is forbidden or nearly so: its Kane energy 2|p|²/m is under 0.01 eV. The first transition at that point whose mean Kane energy is 1 eV or more lies 0.44 eV higher.", "Direct absorption that is under 1 per μm, but can still matter in a thick piece, begins at the least direct gap of 2.31 eV.", "The polarisations' onsets lie close together: their spread, from where one reaches 1 per μm to where all do, is 0.06 eV.", "Up to 9 eV, the mean ε₂, smoothed by 0.1 eV, has peaks of 15 at 3.0 eV and 11 at 5.2 eV.", "The mean index rises by 0.5509 from 656 to 486 nm, for an Abbe number of 3.7, which doesn't count, since the crystal absorbs at or near those wavelengths.", "Sunlight (AM1.5G) offers 21.8 mA/cm² above the band gap of 1.72 eV, of which a film 500 nm thick on a mirror, with no reflection at its front, absorbs 4.4 by direct transitions. With only the radiative loss of a perfect absorber with that gap, a film's efficiency would be 5.6%. With so indirect a gap a real film also absorbs with a phonon's help, as silicon does, and could be far more efficient.", "Spin–orbit coupling, which is left out, narrows the least direct gap by an estimated 0.11 eV, and may move the onsets by as much. A solar cell's efficiency could be far from this one.", "The remaining notes are on the crystal's structure and ground state.", "The ground state's band edges weren't searched for again with spin–orbit coupling, so its gap with that may be too wide."]}, "run_times": {"this_property": ["Our DFT code, HSE06 single point with band energies (12 atoms, 36 k-points, bands at 5 k-points): 5.7 min on 16 vCPUs (Intel Xeon).", "Our DFT code, r²SCAN+rVV10 single point with independent-particle optics (12 atoms, 45 k-points, 160 bands, k·p interpolation between the k-points): 3.1 min on 4 vCPUs (Intel Xeon).", "Our DFT code, r²SCAN+rVV10 single point with independent-particle optics (12 atoms, 45 k-points, 1 k-point for the optics, 39 empty bands): 61 s on 4 vCPUs (Intel Xeon).", "Together these used 1.8 vCPU-hours."]}}